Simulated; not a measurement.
{"formula": "NaMnF4", "space_group": "P2_1/c", "property": "refractive index and optical absorption", "method": {"name": "r²SCAN+U by independent particles, moved to HSE06's gap, without excitons, local fields, phonons or spin–orbit coupling", "program": "dft", "known_error": "We have no test on magnets, and in our tests on 54 other crystals with direct gaps over 1.2 eV, it missed the refractive index measured below the gap by 3% on average."}, "notes": ["In a magnet one shift for all transitions is crude, and those within an ion's own shell, which colour many such crystals, are missing.", "The onsets share the error of HSE06's gap. In our tests on 44 magnetic insulators of 3d metals, HSE06 missed the measured gap, mostly an edge of absorption, by 0.7 eV on average, and was usually too wide.", "Coordinates of k are in the reciprocal axes of the conventional cell.", "The remaining notes are on the crystal's structure and ground state.", "In our tests on five chlorides and bromides, the gap in r²SCAN with a U was up to 1.5 eV too narrow. We have tested no fluoride, whose gap may be several eV too narrow.", "r²SCAN+U can choose the wrong magnetic order, or give one to a crystal that really has none."], "caution": "Some of these results are doubtful; see the notes after them.", "values": {"refractive_index_at_long_wavelengths": 1.51, "electronic_permittivity": 2.28, "refractive_index_at_589_nm": 1.53, "refractive_index_at_589_nm_by_polarisation": {"nearly perpendicular to the ab plane": 1.51, "along b": 1.53, "at 10° from a": 1.56}, "birefringence_at_long_wavelengths": 0.048, "birefringence_at_589_nm": 0.044, "abbe_number": 26, "onset_of_direct_absorption_at_1_per_μm_eV": 3.94, "onset_above_band_gap_eV": 0.04, "onset_of_direct_absorption_at_10_per_μm_eV": 4.14, "direct_absorption_at_589_nm_per_μm": 0, "efficiency_of_an_ideal_solar_cell_0.5_μm_thick_by_direct_absorption_percent": 0.0}, "structure": {"cell": {"a": 5.739, "b": 4.896, "c": 5.793, "beta": 108.79}, "sites": [["Na", "2a", 0, 0, 0], ["Mn", "2d", 0.5, 0, 0.5], ["F", "4e", 0.1943, 0.1551, 0.3854], ["F", "4e", 0.3762, 0.7331, 0.6629]], "relaxed_in": "r²SCAN+U (U = 1.7 eV on Mn)", "starting_structure": "a measured one from the Crystallography Open Database"}, "ground_state": {"method": "r²SCAN+U", "program": "dft", "energy_above_hull_meV_per_atom": 0, "magnetic_order": "ferromagnetic", "kind_of_order_is_decided_in_this_method": false}, "notes_on_the_results": {"notes": ["Every transition is moved up by 1.72 eV, which makes the least direct gap 3.94 eV, as in HSE06. The band gap in HSE06 is 3.90 eV, and without phonons nothing is absorbed between the two.", "The transition across r²SCAN+U's least direct gap, at a point near k = (0.33, 0, −0.07), is weak: its Kane energy 2|p|²/m is 0.03 eV, as a mean over polarisations. No transition at that point up to 3.0 eV higher has a mean Kane energy of 1 eV.", "Some polarisation reaches 1 per μm at 3.94 eV, but from 5.20 to 5.54 eV none does, and only at 5.58 eV do they all. The first polarisation lies along c and the last at 36° from c, 38° apart. In between, the strongest absorption falls back to 0.02 per μm, at 5.36 eV.", "Up to 11 eV, the mean ε₂, smoothed, has 5 peaks, of which the lowest in energy and the most prominent are 1.0 at 4.3 eV, 2.1 at 7.8 eV, 2.3 at 8.7 eV and 1.3 at 10.6 eV.", "A weaker band lies below the main absorption, and the onset at 1 per μm may be either's.", "The remaining notes are on the crystal's structure and ground state.", "The magnetic order is undecided, since the lowest states are too close to rank with confidence.", "The gap depends on the order: in r²SCAN+U and on the same k-points, another state, with opposed spins and no net moment, has a gap that is 0.06 eV wider."]}, "run_times": {"this_property": ["HSE06 single point with band energies (12 atoms, 54 k-points, bands at 9 k-points, spin-polarised): 32 s on 16 vCPUs (AMD EPYC).", "r²SCAN+U single point with independent-particle optics, 2 runs (12 atoms, 288 k-points, spin-polarised): 23 s (1 k-point for the optics, 28 empty bands) and 4.0 min (45 empty bands) on 16 vCPUs (AMD EPYC).", "Together these used 79 vCPU-minutes."]}}